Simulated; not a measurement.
{"formula": "TlNb3VCl11", "space_group": "Pnma", "property": "band gap", "method": {"name": "HSE06, without phonons or spin–orbit coupling", "program": "dft", "known_error": "In our tests on 44 magnetic insulators of 3d metals, HSE06 missed the measured gap, mostly an edge of absorption, by 0.7 eV on average, and was usually too wide."}, "notes": ["Spin–orbit coupling, which is left out, may narrow this gap.", "In our tests on 202 insulators with thallium, it took 0.15 eV off the gap in the median, and up to 1.0.", "HSE06 can hold up moments and open a false gap in a compound that is really a metal, as many with one d electron or a mixed valence are.", "An atomic sphere holds only a third to three quarters of a 4d or 5d ion's spin.", "The remaining notes are on the crystal's structure and ground state.", "r²SCAN+U can choose the wrong magnetic order, or give one to a crystal that really has none."], "values": {"band_gap_eV": 1.25, "gap_type": null, "least_direct_gap_eV": null, "band_gap_with_spin_orbit_eV": null, "sizes_of_the_largest_moments_within_atomic_spheres_μB": {"V": 2.46, "Nb": 0.21}}, "structure": {"cell": {"a": 13.106, "b": 6.837, "c": 17.249}, "sites": [["Tl", "4c", 0.0432, 0.25, 0.2311], ["Nb", "4c", 0.311, 0.25, 0.8512], ["Nb", "8d", 0.2471, 0.5446, 0.4843], ["V", "4c", 0.3192, 0.25, 0.6608], ["Cl", "4c", 0.1392, 0.25, 0.9072], ["Cl", "4c", 0.173, 0.25, 0.5681], ["Cl", "4c", 0.3245, 0.25, 0.4136], ["Cl", "4c", 0.3429, 0.25, 0.0778], ["Cl", "4c", 0.4632, 0.25, 0.7527], ["Cl", "8d", 0.0855, 0.5023, 0.4154], ["Cl", "8d", 0.105, 0.0053, 0.0769], ["Cl", "8d", 0.2438, 0.0079, 0.7523]], "relaxed_in": "r²SCAN+U (U = 1 eV on V)", "starting_structure": "a measured one from the Crystallography Open Database"}, "ground_state": {"method": "r²SCAN+U", "program": "dft", "energy_above_hull_meV_per_atom": 0, "band_gap_eV": 0.61, "band_gap_with_spin_orbit_eV": 0.6, "magnetic_order": "antiferromagnetic"}, "notes_on_the_results": {"notes": ["Whether the gap is direct is left open, since the calculated cell, of 128 atoms, is nearly 4 copies of a smaller one, whose bands it folds together.", "HSE06 with spin–orbit coupling isn't set up here for magnets. The change that the coupling makes in r²SCAN+U would leave a gap of 1.24 eV, but what it does to this partly filled shell there needn't hold in HSE06."]}, "run_times": {"this_property": ["HSE06 single point (128 atoms, 4 k-points, spin-polarised): 9.8 min on 32 vCPUs (Intel Xeon)."]}}